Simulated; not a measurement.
{"material": "amorphous SiO₂/largely crystalline HfO₂ with an oxide layer of 75% Ti and 25% Ho", "family": "dipole layers between amorphous silica and largely crystalline hafnia", "design": {"dopant": "Ho", "codopant": "Ti", "share": 75}, "added_cations_1e14_per_cm2": {"Ho": 1.81, "Ti": 5.44}, "method": "Learned potentials made this structure. NEP89 quenched the two films, and PET-MAD relaxed them, and then, with every mass set to 25 u, melted the middle of the stack at 5000 K, held it at 3200 K for 4.5 ps, cooled it to 1400 K in 9 ps and then to 100 K, and relaxed it. r²SCAN in our DFT code at 500 eV (PAW, Γ point, dipole correction) then relaxed it for up to 12 steps, towards 0.12 eV/Å. Atoms tagged 0 stayed where the potentials put them, and those tagged 2 moved as one body. The undoped stacks' and crystalline oxides' values were calculated beforehand in our DFT code, with the same PAW files. A threshold shift is the vacuum step of a blank, which is the same stack with a layer of HfO₂, less this stack's. The learned potential is poor for open 4f shells, so it melted Y in place of Ho, and only the DFT relaxation tells the two apart. There Ho is trivalent, with its 4f electrons held in the core, so their levels are left out of the gap.", "check_against_measurements": "This method missed its check: for six elements, differences between mean shifts were 0.32 V off, where 0.25 was allowed and predicting no change gives 0.44. That supports a large change's direction, and not its size. The other quantities are unchecked. No measured shift was compared for Ho. Measured with Ti alone, in other stacks: about +0.25 V for 1 nm of its oxide (Maeng et al., Applied Physics Letters 96, 082905, 2010).", "limits": "There is no silicon channel, gate metal or fixed charge, and the layer was put at the interface by hand. The potentials have no explicit long-range electrostatics. PET-MAD's energies favour large dipoles more than r²SCAN's do, so it probably exaggerates differences between layers. The slab's free faces can set its gap. The melt's height is fixed by an assumed volume for each oxide, which the added thickness mostly repeats.", "note": "This is one small glass. Its step scatters from glass to glass by 0.6 to 1.2 V, depending on the layer, so only the mean of many is a prediction. A state's shares are as our DFT code divides it among the atoms, and another division would give other shares.", "caution": "Some of these results are doubtful; see the notes after them.", "zero_of_the_shifts": "The blank only adds HfO₂ to HfO₂, which should shift nothing, yet its vacuum step lies 0.26 ± 0.05 V from that of the stack with no layer, for an unknown cause. So the zero of these shifts is unsure by about that much, and those from the blank were mostly more negative than the measured ones. This layer's mean shift is negative from the blank and positive from the stack with no layer, so the calculation doesn't show which way it moves a threshold.", "threshold_shift_of_all_cells_V": {"mean": -0.212, "standard_error": 0.063, "cells": 127, "mean_from_the_stack_with_no_layer": 0.057}, "r2SCAN": {"vacuum_step_hafnia_less_silica_eV": -2.045, "slab_gap_eV": 2.733, "highest_filled_state_shares": {"O": 0.96, "Si": 0.03, "Hf": 0.0, "Ti": 0.0, "Ho": 0.01}, "lowest_empty_state_shares": {"O": 0.19, "Si": 0.0, "Hf": 0.02, "Ti": 0.79, "Ho": 0.0}, "threshold_shift_V": 1.047, "largest_force_left_eV_per_angstrom": 0.105, "dopants": {"Ho": {"effective_coordination_number": 4.75, "oxygen_bond_angstrom": 2.203, "share_of_its_oxygens_on_Si": 0.82, "share_of_its_oxygens_on_Hf": 0.64}, "Ti": {"effective_coordination_number": 4.39, "oxygen_bond_angstrom": 1.879, "share_of_its_oxygens_on_Si": 0.22, "share_of_its_oxygens_on_Hf": 0.65}}, "Si_O_Si_bridges": 41, "oxygens_on_one_Si": 14, "O_O_bonds": 0}, "structure_from_the_learned_potentials": {"cell_angstrom": [10.5, 10.5, 29.0], "elements": "O O Si Si Si Si O Si O O O Si O O O O O O O O Si Si Si Si O O O O O O O Si O O O O O O Si O Si O O O Si Si Si Si O O Si Si Si O O O Si O O O O O O Si Si Si O O O O O O Hf O O O Hf O Hf O O Hf Hf O Hf O O O O Hf O Hf Hf O O O O O O O O O O O O O O O O Hf O O Hf Hf O Hf O O O O Hf Hf Hf O Hf Hf Hf Hf O O O O O O Hf O O O O Hf Hf O O Hf Ti O Ti O O Ti O O O Ti O O O O O O Ho O Ti Ho O Ti O", "tags": "01000011111001110101001001000010001001101101101111101111101100010011000011211122222122212221112211222121211111121222211212121221121122211211212111111111111111111111111", "positions_angstrom": [[1.488, 1.186, 6.96], [3.314, 1.398, 9.78], [5.208, 3.607, 6.304], [2.001, 6.512, 8.525], [0.108, 1.765, 7.655], [2.524, 10.424, 6.734], [10.195, 5.565, 15.23], [9.128, 0.008, 13.991], [0.583, 1.838, 9.163], [2.256, 3.595, 10.206], [8.95, 2.686, 11.047], [10.142, 4.735, 7.954], [2.964, 9.984, 8.253], [9.11, 8.076, 10.472], [4.442, 9.729, 10.413], [1.581, 0.129, 15.284], [0.076, 7.246, 5.161], [6.576, 3.785, 16.462], [6.92, 10.474, 6.173], [5.244, 9.685, 12.855], [5.449, 0.636, 6.507], [6.545, 5.991, 6.446], [3.405, 4.333, 11.041], [3.738, 6.014, 6.169], [5.057, 3.62, 7.921], [6.788, 4.01, 9.978], [7.717, 6.801, 5.69], [5.443, 2.107, 5.827], [2.614, 6.814, 5.336], [1.752, 9.341, 5.802], [2.106, 7.131, 9.994], [5.653, 4.68, 8.984], [9.348, 0.839, 7.145], [1.266, 7.563, 7.529], [7.194, 7.966, 13.133], [9.539, 5.99, 7.134], [3.376, 6.123, 7.754], [3.761, 7.722, 11.888], [8.346, 4.119, 10.515], [9.103, 8.836, 6.276], [3.974, 9.325, 11.924], [9.402, 0.192, 10.431], [10.342, 3.314, 7.174], [9.729, 1.115, 13.0], [7.005, 4.381, 14.982], [9.23, 7.217, 6.09], [1.871, 2.042, 10.142], [9.812, 4.011, 15.376], [4.464, 5.054, 10.041], [9.153, 4.459, 9.163], [9.891, 1.416, 11.411], [4.172, 0.146, 9.132], [2.36, 6.974, 11.59], [8.392, 3.534, 14.637], [8.591, 5.235, 11.641], [1.132, 7.492, 12.51], [6.8, 9.445, 12.528], [7.96, 9.428, 8.37], [1.041, 1.588, 11.458], [7.107, 9.635, 10.96], [6.523, 4.466, 5.878], [3.907, 4.44, 5.741], [3.986, 0.092, 5.987], [8.431, 9.44, 9.986], [1.427, 7.761, 5.912], [8.323, 10.082, 6.943], [9.007, 1.023, 18.087], [2.635, 5.433, 11.957], [5.176, 6.732, 5.979], [1.083, 5.178, 8.565], [6.45, 5.825, 8.097], [5.37, 0.556, 8.126], [7.549, 1.134, 19.559], [3.642, 7.973, 17.752], [7.504, 4.16, 22.017], [0.452, 2.974, 14.911], [5.655, 9.528, 18.002], [6.455, 0.898, 17.792], [7.504, 7.941, 23.396], [0.509, 6.695, 21.815], [4.004, 4.166, 22.027], [5.755, 5.277, 22.3], [4.002, 7.944, 23.402], [9.345, 5.528, 20.179], [5.754, 0.033, 22.309], [0.504, 4.165, 22.026], [9.254, 1.396, 23.789], [3.316, 2.298, 14.742], [2.253, 1.4, 23.796], [4.004, 2.696, 23.42], [5.754, 1.398, 23.786], [0.542, 6.835, 19.705], [7.488, 7.22, 19.726], [2.354, 2.726, 19.781], [2.254, 9.093, 23.833], [2.254, 3.845, 23.839], [5.023, 3.005, 18.932], [0.767, 8.12, 18.013], [9.25, 3.841, 23.838], [0.507, 9.419, 22.016], [3.996, 1.447, 21.833], [5.576, 8.009, 19.482], [2.253, 6.65, 23.78], [3.882, 0.145, 18.165], [7.503, 1.443, 21.831], [7.606, 5.776, 18.314], [7.768, 3.151, 19.152], [5.644, 5.557, 20.057], [7.569, 9.25, 18.769], [5.734, 4.667, 18.122], [9.304, 8.038, 16.511], [3.992, 6.695, 21.816], [9.495, 9.433, 17.991], [0.506, 7.943, 23.401], [5.756, 9.088, 23.828], [2.254, 0.038, 22.314], [7.504, 9.415, 22.01], [2.299, 8.006, 20.043], [1.996, 2.889, 17.199], [4.002, 9.42, 22.016], [2.326, 9.375, 18.568], [0.504, 2.696, 23.421], [4.046, 1.523, 19.688], [9.255, 6.646, 23.768], [0.515, 1.443, 19.67], [9.254, 5.276, 22.3], [2.254, 5.283, 22.305], [3.902, 6.746, 19.613], [5.716, 0.34, 20.197], [5.757, 3.842, 23.839], [3.63, 5.26, 18.106], [2.247, 0.238, 20.194], [5.752, 6.648, 23.767], [0.506, 1.448, 21.834], [7.504, 2.694, 23.417], [2.15, 5.442, 20.143], [9.35, 0.341, 20.285], [9.253, 9.086, 23.826], [6.336, 8.991, 16.256], [6.211, 7.535, 14.996], [9.256, 0.032, 22.309], [1.655, 7.566, 15.531], [7.502, 6.689, 21.812], [1.489, 9.042, 14.043], [4.0, 3.778, 13.973], [0.509, 5.611, 17.977], [9.032, 4.348, 18.685], [0.081, 3.35, 19.203], [3.316, 5.095, 15.077], [1.927, 4.065, 18.602], [3.986, 3.367, 12.186], [9.127, 0.353, 15.546], [9.393, 8.045, 19.65], [3.634, 6.601, 16.098], [9.985, 9.12, 13.71], [7.381, 5.918, 14.838], [5.8, 3.89, 14.046], [9.325, 3.693, 16.912], [7.569, 10.456, 13.519], [0.772, 0.114, 18.144], [9.26, 7.103, 12.323], [4.241, 7.645, 14.769], [1.785, 1.929, 15.598], [7.89, 1.848, 16.457], [5.402, 6.261, 16.561], [0.196, 6.906, 16.468], [2.656, 9.883, 12.66]]}, "structure_after_r2SCAN": {"cell_angstrom": [10.5, 10.5, 29.0], "elements": "O O Si Si Si Si O Si O O O Si O O O O O O O O Si Si Si Si O O O O O O O Si O O O O O O Si O Si O O O Si Si Si Si O O Si Si Si O O O Si O O O O O O Si Si Si O O O O O O Hf O O O Hf O Hf O O Hf Hf O Hf O O O O Hf O Hf Hf O O O O O O O O O O O O O O O O Hf O O Hf Hf O Hf O O O O Hf Hf Hf O Hf Hf Hf Hf O O O O O O Hf O O O O Hf Hf O O Hf Ti O Ti O O Ti O O O Ti O O O O O O Ho O Ti Ho O Ti O", "tags": "01000011111001110101001001000010001001101101101111101111101100010011000011211122222122212221112211222121211111121222211212121221121122211211212111111111111111111111111", "positions_angstrom": [[1.488, 1.186, 6.96], [3.314, 1.334, 9.867], [5.208, 3.607, 6.304], [2.001, 6.512, 8.525], [0.108, 1.765, 7.655], [2.524, 10.424, 6.734], [10.592, 5.522, 14.833], [9.206, -0.135, 13.93], [0.59, 1.821, 9.166], [2.291, 3.566, 10.153], [8.911, 2.624, 11.03], [10.142, 4.735, 7.954], [2.964, 9.984, 8.253], [9.1, 8.046, 10.441], [4.527, 9.634, 10.318], [1.774, 0.092, 15.08], [0.076, 7.246, 5.161], [6.937, 3.748, 16.087], [6.92, 10.474, 6.173], [5.301, 9.686, 12.78], [5.449, 0.636, 6.507], [6.545, 5.991, 6.446], [3.419, 4.32, 10.992], [3.738, 6.014, 6.169], [5.057, 3.62, 7.921], [6.778, 3.986, 9.969], [7.717, 6.801, 5.69], [5.443, 2.107, 5.827], [2.614, 6.814, 5.336], [1.752, 9.341, 5.802], [2.168, 7.162, 9.963], [5.653, 4.68, 8.984], [9.348, 0.839, 7.145], [1.266, 7.563, 7.529], [7.306, 7.946, 12.957], [9.539, 5.99, 7.134], [3.376, 6.123, 7.754], [3.809, 7.68, 11.898], [8.335, 4.071, 10.498], [9.103, 8.836, 6.276], [4.062, 9.281, 11.827], [9.491, 0.145, 10.416], [10.342, 3.314, 7.174], [9.723, 1.054, 12.992], [7.394, 4.333, 14.607], [9.23, 7.217, 6.09], [1.871, 2.021, 10.149], [10.204, 3.976, 15.005], [4.474, 5.086, 10.03], [9.159, 4.431, 9.165], [9.894, 1.393, 11.397], [4.172, 0.146, 9.132], [2.416, 6.939, 11.538], [8.777, 3.468, 14.296], [8.596, 5.167, 11.634], [1.159, 7.47, 12.398], [6.859, 9.454, 12.481], [7.96, 9.428, 8.37], [1.031, 1.627, 11.478], [7.178, 9.741, 10.94], [6.523, 4.466, 5.878], [3.907, 4.44, 5.741], [3.986, 0.092, 5.987], [8.471, 9.434, 9.964], [1.427, 7.761, 5.912], [8.323, 10.082, 6.943], [9.414, 1.192, 17.82], [2.628, 5.397, 11.899], [5.176, 6.732, 5.979], [1.083, 5.178, 8.565], [6.45, 5.825, 8.097], [5.37, 0.556, 8.126], [7.883, 1.208, 19.22], [3.912, 7.874, 17.424], [7.824, 4.186, 21.654], [0.843, 2.921, 14.572], [6.024, 9.595, 17.724], [6.84, 0.952, 17.436], [7.825, 7.967, 23.033], [0.829, 6.72, 21.452], [4.324, 4.192, 21.664], [6.075, 5.303, 21.937], [4.323, 7.97, 23.039], [9.649, 5.578, 19.828], [6.075, 0.058, 21.946], [0.825, 4.191, 21.663], [9.574, 1.421, 23.426], [3.765, 2.15, 14.647], [2.574, 1.426, 23.433], [4.324, 2.722, 23.057], [6.075, 1.423, 23.424], [0.852, 6.885, 19.35], [7.866, 7.252, 19.364], [2.662, 2.746, 19.476], [2.575, 9.118, 23.47], [2.574, 3.87, 23.476], [5.32, 2.961, 18.59], [1.055, 8.139, 17.624], [9.571, 3.866, 23.475], [0.827, 9.445, 21.654], [4.317, 1.473, 21.47], [5.931, 8.021, 19.123], [2.573, 6.676, 23.417], [4.204, 0.122, 17.81], [7.823, 1.468, 21.468], [7.988, 5.818, 17.944], [7.998, 3.255, 18.697], [5.982, 5.553, 19.7], [7.952, 9.351, 18.428], [6.164, 4.59, 17.827], [9.579, 7.91, 16.153], [4.312, 6.721, 21.453], [9.792, 9.5, 17.468], [0.826, 7.968, 23.038], [6.077, 9.114, 23.465], [2.575, 0.064, 21.951], [7.825, 9.441, 21.647], [2.621, 8.018, 19.681], [2.236, 2.827, 16.943], [4.323, 9.445, 21.654], [2.626, 9.363, 18.191], [0.824, 2.721, 23.058], [4.327, 1.506, 19.341], [9.576, 6.671, 23.405], [0.788, 1.455, 19.287], [9.574, 5.302, 21.937], [2.574, 5.308, 21.942], [4.24, 6.734, 19.245], [6.045, 0.358, 19.82], [6.078, 3.868, 23.476], [3.939, 5.184, 17.801], [2.542, 0.24, 19.816], [6.073, 6.674, 23.404], [0.826, 1.473, 21.471], [7.824, 2.719, 23.054], [2.467, 5.466, 19.796], [9.654, 0.39, 19.955], [9.573, 9.111, 23.463], [6.672, 8.93, 16.034], [6.579, 7.414, 14.864], [9.576, 0.058, 21.946], [1.96, 7.563, 15.213], [7.823, 6.715, 21.45], [1.58, 9.025, 13.812], [4.358, 3.664, 13.844], [0.816, 5.61, 17.654], [9.395, 4.398, 18.317], [0.361, 3.391, 18.936], [3.618, 4.968, 14.883], [2.277, 4.079, 18.304], [4.066, 3.339, 12.092], [9.338, 0.098, 15.528], [9.725, 8.08, 19.27], [3.977, 6.502, 15.871], [10.056, 9.034, 13.545], [7.821, 5.866, 14.546], [6.16, 3.917, 13.674], [9.714, 3.713, 16.553], [7.616, 10.368, 13.591], [1.07, 0.103, 17.782], [9.311, 7.028, 12.244], [4.639, 7.48, 14.556], [2.131, 1.87, 15.346], [8.273, 1.911, 16.188], [5.763, 6.145, 16.361], [0.514, 6.85, 16.126], [2.717, 9.901, 12.457]]}, "notes_on_the_results": {"known_limit": "Where our DFT code holds a lanthanide's 4f shell in the core, it uses pslibrary's PAW files with an added f projector. That projector was set by agreement with VASP, so a repeat in VASP isn't wholly independent. "}, "run_times": ["melt and quench of 2 cells with the learned potential PET-MAD, 64 runs (167 atoms): 1,998 to 6,622 s each on 4 vCPUs (AMD EPYC, Intel Xeon).", "r²SCAN relaxation in our DFT code, 128 runs (167 atoms): 124 to 1,223 s each on 16 vCPUs (AMD EPYC, Intel Xeon).", "HSE06 single point in our DFT code, 4 runs (167 atoms): 518 to 1,206 s each on 16 vCPUs (AMD EPYC, Intel Xeon)."]}